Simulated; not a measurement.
{"material": "amorphous SiO₂/largely crystalline HfO₂ with an oxide layer of 75% Al and 25% Pb", "family": "dipole layers between amorphous silica and largely crystalline hafnia", "design": {"dopant": "Pb", "codopant": "Al", "share": 75}, "added_cations_1e14_per_cm2": {"Al": 5.44, "Pb": 1.81}, "method": "Learned potentials made this structure. NEP89 quenched the two films, and PET-MAD relaxed them, and then, with every mass set to 25 u, melted the middle of the stack at 5000 K, held it at 3200 K for 4.5 ps, cooled it to 1400 K in 9 ps and then to 100 K, and relaxed it. r²SCAN at 500 eV (PAW, Γ point, dipole correction) then relaxed it for up to 12 steps, towards 0.12 eV/Å. Atoms tagged 0 stayed where the potentials put them, and those tagged 2 moved as one body. The undoped stacks' and crystalline oxides' values were calculated beforehand in the DFT code, with the same PAW files. A threshold shift is the vacuum step of a blank, which is the same stack with a layer of HfO₂, less this stack's.", "check_against_measurements": "This method missed its check: for six elements, differences between mean shifts were 0.32 V off, where 0.25 was allowed and predicting no change gives 0.44. That supports a large change's direction, and not its size. The other quantities are unchecked. Measured with Al alone, in other stacks: +40 mV for each 10¹⁴/cm² (Suarez-Segovia et al., IEEE Electron Device Letters), and +0.12 V for 0.56 nm of its oxide (Zheng et al., IEEE Transactions on Electron Devices, 2022). No measured shift was compared for Pb.", "limits": "There is no silicon channel, gate metal or fixed charge, and the layer was put at the interface by hand. The potentials have no explicit long-range electrostatics. PET-MAD's energies favour large dipoles more than r²SCAN's do, so it probably exaggerates differences between layers. The slab's free faces can set its gap. The melt's height is fixed by an assumed volume for each oxide, which the added thickness mostly repeats.", "note": "This is one small glass. Its step scatters from glass to glass by 0.6 to 1.2 V, depending on the layer, so only the mean of many is a prediction. A state's shares are as the DFT code divides it among the atoms, and another division would give other shares.", "zero_of_the_shifts": "The blank only adds HfO₂ to HfO₂, which should shift nothing, yet its vacuum step lies 0.26 ± 0.05 V from that of the stack with no layer, for an unknown cause. So the zero of these shifts is unsure by about that much, and those from the blank were mostly more negative than the measured ones. This layer's mean shift is negative from the blank and positive from the stack with no layer, so the calculation doesn't show which way it moves a threshold.", "threshold_shift_of_all_cells_V": {"mean": -0.208, "standard_error": 0.081, "cells": 128, "mean_from_the_stack_with_no_layer": 0.057}, "r2SCAN": {"vacuum_step_hafnia_less_silica_eV": -2.286, "slab_gap_eV": 3.059, "highest_filled_state_shares": {"Si": 0.03, "O": 0.92, "Hf": 0.01, "Al": 0.0, "Pb": 0.04}, "lowest_empty_state_shares": {"Si": 0.0, "O": 0.4, "Hf": 0.6, "Al": 0.0, "Pb": 0.0}, "threshold_shift_V": 0.42, "largest_force_left_eV_per_angstrom": 0.072, "dopants": {"Al": {"effective_coordination_number": 4.34, "oxygen_bond_angstrom": 1.807, "share_of_its_oxygens_on_Si": 0.3, "share_of_its_oxygens_on_Hf": 0.6}, "Pb": {"effective_coordination_number": 3.77, "oxygen_bond_angstrom": 2.425, "share_of_its_oxygens_on_Si": 0.78, "share_of_its_oxygens_on_Hf": 0.22}}, "Si_O_Si_bridges": 43, "oxygens_on_one_Si": 11, "O_O_bonds": 0}, "structure_from_the_learned_potentials": {"cell_angstrom": [10.5, 10.5, 29.0], "elements": "Si O O O O Si O Si O O O O O O O O Si O O O O Si Si O Si Si Si Si O O O O O O O O O Si O O O Si Si O O O Si O Si Si Si Si O O Si O O O O O O O Si Si O O Si Si O Si O O O O O O O Hf O O O O O O Hf Hf Hf Hf Hf Hf Hf O O Hf Hf Hf Hf Hf Hf Hf Hf Hf Hf O O O O O Hf O O O Hf O O Hf O O O O O O O O O O O O O Hf O O Hf O O O O O Hf O O O O O O O O O Al Pb Al Al O Al O Al O O O Al Pb O O", "tags": "0000011001100101111111111000100010000001101111100111010010010100111111102211121211121211122221211111122122122111212211122212221222112222111221121111111111111111111", "positions_angstrom": [[9.438, 1.567, 7.452], [3.667, 6.087, 7.612], [10.252, 8.343, 5.832], [7.912, 2.169, 7.605], [0.241, 3.894, 8.733], [1.028, 6.197, 12.188], [9.476, 7.431, 16.206], [0.986, 3.529, 7.36], [6.335, 0.138, 7.366], [5.374, 7.917, 11.78], [7.344, 0.716, 11.146], [3.45, 8.221, 9.135], [4.907, 9.695, 5.475], [0.749, 1.911, 11.237], [9.073, 8.654, 8.331], [9.145, 1.369, 12.927], [9.656, 4.639, 13.84], [6.73, 0.519, 13.673], [0.704, 5.342, 10.846], [1.718, 10.354, 15.912], [0.08, 8.983, 13.752], [6.152, 7.004, 10.764], [7.943, 0.288, 12.604], [0.154, 3.453, 13.349], [10.06, 4.921, 9.794], [6.342, 1.71, 7.722], [2.511, 9.424, 8.545], [1.383, 8.343, 6.035], [10.284, 6.028, 13.293], [2.467, 2.821, 7.482], [5.47, 8.047, 7.415], [5.261, 2.635, 6.906], [7.316, 8.998, 17.922], [9.355, 0.16, 6.671], [1.267, 4.969, 6.686], [10.402, 2.577, 6.596], [9.43, 6.233, 9.072], [3.481, 10.419, 5.886], [10.253, 1.352, 8.846], [1.877, 10.437, 9.621], [6.878, 5.754, 11.497], [2.72, 5.62, 6.365], [5.376, 0.551, 14.544], [8.853, 4.158, 10.617], [5.918, 1.897, 9.27], [5.177, 6.36, 9.606], [0.141, 1.937, 12.762], [7.583, 8.795, 6.086], [6.082, 9.27, 6.551], [6.096, 1.702, 10.862], [1.331, 1.324, 15.382], [8.806, 7.641, 9.575], [2.229, 6.995, 5.601], [10.389, 10.077, 11.125], [9.071, 9.065, 6.742], [2.196, 9.582, 5.316], [1.234, 1.222, 13.754], [1.453, 8.596, 7.641], [3.56, 4.339, 5.698], [7.221, 7.753, 9.797], [3.37, 10.364, 7.527], [9.451, 7.737, 11.028], [4.518, 7.212, 8.424], [3.714, 2.834, 6.385], [8.49, 9.306, 12.617], [8.197, 4.345, 13.22], [10.074, 8.794, 12.144], [7.641, 4.368, 11.679], [2.319, 5.491, 12.854], [0.513, 0.687, 10.154], [4.738, 1.329, 11.616], [3.457, 1.497, 5.456], [0.275, 9.868, 21.657], [3.779, 2.095, 21.865], [0.194, 8.9, 18.1], [2.029, 0.706, 19.3], [7.293, 1.147, 17.899], [7.278, 0.622, 23.246], [5.522, 3.432, 20.006], [7.274, 9.868, 21.659], [3.699, 6.259, 18.045], [2.031, 6.018, 19.842], [3.316, 7.432, 14.315], [5.526, 7.029, 23.677], [7.247, 4.987, 19.585], [3.777, 0.621, 23.245], [9.019, 2.437, 18.234], [7.243, 10.168, 19.564], [2.037, 7.464, 18.384], [2.026, 8.46, 22.142], [9.027, 3.213, 22.161], [9.024, 4.587, 23.631], [2.027, 1.772, 23.681], [9.008, 7.479, 18.313], [5.526, 8.459, 22.141], [0.396, 10.151, 19.612], [10.459, 9.142, 15.662], [3.604, 8.732, 15.706], [5.452, 7.443, 18.225], [3.754, 4.729, 19.518], [3.697, 10.193, 19.576], [7.275, 5.879, 23.256], [3.776, 5.879, 23.256], [5.574, 8.788, 19.922], [9.025, 7.028, 23.677], [5.525, 9.833, 23.608], [10.467, 1.986, 16.03], [2.024, 4.587, 23.63], [5.527, 3.211, 22.162], [3.584, 8.938, 17.987], [5.46, 5.944, 19.778], [2.083, 3.548, 20.016], [0.276, 5.878, 23.255], [4.127, 4.545, 14.842], [3.774, 4.619, 21.676], [0.277, 0.622, 23.245], [9.242, 0.795, 19.391], [7.246, 6.447, 18.08], [1.639, 7.734, 16.291], [0.275, 4.62, 21.675], [5.526, 4.587, 23.63], [7.276, 4.621, 21.675], [2.024, 8.718, 20.049], [0.276, 2.097, 21.866], [9.029, 9.832, 23.61], [2.025, 7.028, 23.675], [5.374, 0.822, 19.376], [3.776, 7.343, 21.86], [0.275, 7.342, 21.858], [9.026, 8.458, 22.142], [9.084, 5.98, 19.738], [9.11, 3.42, 19.994], [2.028, 3.211, 22.162], [9.027, 1.771, 23.683], [7.276, 7.342, 21.859], [7.278, 2.097, 21.867], [9.796, 4.713, 15.484], [0.157, 3.646, 17.892], [0.397, 4.805, 19.584], [5.529, 1.772, 23.684], [2.027, 9.834, 23.61], [0.326, 6.245, 17.974], [8.886, 8.759, 20.001], [3.771, 9.867, 21.657], [5.202, 7.806, 16.321], [6.508, 3.199, 11.524], [8.865, 10.219, 15.955], [4.769, 2.056, 14.664], [0.347, 6.294, 16.138], [4.097, 3.301, 12.611], [5.837, 2.397, 18.505], [2.921, 5.734, 14.494], [2.293, 2.593, 15.842], [4.03, 3.156, 15.873], [4.514, 3.16, 17.581], [0.726, 3.659, 16.17], [7.315, 3.547, 18.141], [1.667, 5.175, 15.722], [1.142, 7.792, 11.946], [7.324, 10.294, 16.666], [3.483, 8.936, 12.146], [5.747, 0.054, 16.043], [4.172, 10.012, 14.193]]}, "structure_after_r2SCAN": {"cell_angstrom": [10.5, 10.5, 29.0], "elements": "Si O O O O Si O Si O O O O O O O O Si O O O O Si Si O Si Si Si Si O O O O O O O O O Si O O O Si Si O O O Si O Si Si Si Si O O Si O O O O O O O Si Si O O Si Si O Si O O O O O O O Hf O O O O O O Hf Hf Hf Hf Hf Hf Hf O O Hf Hf Hf Hf Hf Hf Hf Hf Hf Hf O O O O O Hf O O O Hf O O Hf O O O O O O O O O O O O O Hf O O Hf O O O O O Hf O O O O O O O O O Al Pb Al Al O Al O Al O O O Al Pb O O", "tags": "0000011001100101111111111000100010000001101111100111010010010100111111102211121211121211122221211111122122122111212211122212221222112222111221121111111111111111111", "positions_angstrom": [[9.438, 1.567, 7.452], [3.667, 6.087, 7.612], [10.252, 8.343, 5.832], [7.912, 2.169, 7.605], [0.241, 3.894, 8.733], [1.195, 6.345, 12.004], [9.787, 7.682, 15.987], [0.986, 3.529, 7.36], [6.335, 0.138, 7.366], [5.446, 7.981, 11.757], [7.579, 0.774, 11.099], [3.45, 8.221, 9.135], [4.907, 9.695, 5.475], [0.922, 2.015, 11.12], [9.073, 8.654, 8.331], [9.403, 1.505, 12.87], [9.851, 4.823, 13.726], [7.039, 0.725, 13.645], [0.821, 5.431, 10.726], [2.022, 10.61, 15.764], [0.426, 9.162, 13.584], [6.182, 7.021, 10.754], [8.219, 0.405, 12.56], [0.342, 3.646, 13.197], [10.115, 4.954, 9.775], [6.342, 1.71, 7.722], [2.511, 9.424, 8.545], [1.383, 8.343, 6.035], [10.484, 6.203, 13.156], [2.467, 2.821, 7.482], [5.47, 8.047, 7.415], [5.261, 2.635, 6.906], [7.632, 9.276, 17.663], [9.355, 0.16, 6.671], [1.267, 4.969, 6.686], [10.402, 2.577, 6.596], [9.43, 6.233, 9.072], [3.481, 10.419, 5.886], [10.253, 1.352, 8.846], [1.938, 10.477, 9.608], [6.891, 5.767, 11.5], [2.72, 5.62, 6.365], [5.62, 0.77, 14.397], [8.962, 4.206, 10.671], [5.979, 1.907, 9.29], [5.186, 6.377, 9.617], [0.369, 2.116, 12.65], [7.583, 8.795, 6.086], [6.082, 9.27, 6.551], [6.284, 1.714, 10.86], [1.648, 1.574, 15.232], [8.837, 7.653, 9.573], [2.229, 6.995, 5.601], [10.415, 10.191, 11.054], [9.071, 9.065, 6.742], [2.196, 9.582, 5.316], [1.542, 1.477, 13.605], [1.453, 8.596, 7.641], [3.56, 4.339, 5.698], [7.254, 7.747, 9.791], [3.37, 10.364, 7.527], [9.494, 7.823, 11.012], [4.518, 7.212, 8.424], [3.714, 2.834, 6.385], [8.708, 9.406, 12.691], [8.352, 4.504, 13.224], [10.242, 8.885, 12.054], [7.736, 4.434, 11.705], [2.523, 5.687, 12.63], [0.592, 0.763, 10.102], [4.96, 1.307, 11.658], [3.457, 1.497, 5.456], [0.617, 10.159, 21.382], [4.121, 2.385, 21.59], [0.528, 9.161, 17.857], [2.38, 0.973, 19.007], [7.608, 1.433, 17.626], [7.62, 0.913, 22.97], [5.886, 3.705, 19.736], [7.615, 10.159, 21.383], [4.015, 6.509, 17.775], [2.363, 6.29, 19.59], [3.568, 7.653, 14.08], [5.867, 7.32, 23.401], [7.586, 5.256, 19.306], [4.119, 0.911, 22.969], [9.352, 2.709, 17.941], [7.574, 10.451, 19.287], [2.358, 7.72, 18.139], [2.368, 8.75, 21.866], [9.368, 3.503, 21.886], [9.366, 4.877, 23.355], [2.369, 2.063, 23.406], [9.328, 7.744, 18.073], [5.868, 8.75, 21.866], [0.743, 10.438, 19.337], [10.772, 9.394, 15.476], [3.914, 8.926, 15.48], [5.777, 7.702, 17.95], [4.094, 4.988, 19.225], [4.042, 10.46, 19.293], [7.617, 6.169, 22.98], [4.117, 6.17, 22.98], [5.905, 9.072, 19.658], [9.367, 7.319, 23.401], [5.866, 10.124, 23.333], [10.772, 2.235, 15.859], [2.366, 4.877, 23.355], [5.869, 3.502, 21.887], [3.928, 9.17, 17.73], [5.786, 6.213, 19.502], [2.428, 3.821, 19.754], [0.617, 6.169, 22.979], [4.4, 4.764, 14.547], [4.116, 4.91, 21.401], [0.619, 0.913, 22.969], [9.583, 1.069, 19.088], [7.58, 6.719, 17.83], [1.944, 7.968, 16.071], [0.617, 4.911, 21.399], [5.868, 4.878, 23.354], [7.618, 4.912, 21.4], [2.363, 9.004, 19.784], [0.618, 2.388, 21.59], [9.371, 10.122, 23.334], [2.367, 7.319, 23.399], [5.699, 1.112, 19.104], [4.118, 7.633, 21.584], [0.617, 7.633, 21.582], [9.368, 8.748, 21.866], [9.413, 6.26, 19.5], [9.427, 3.691, 19.72], [2.37, 3.502, 21.886], [9.369, 2.062, 23.408], [7.618, 7.632, 21.583], [7.62, 2.387, 21.592], [10.068, 4.93, 15.356], [0.518, 3.898, 17.676], [0.729, 5.074, 19.324], [5.871, 2.062, 23.408], [2.369, 10.124, 23.334], [0.643, 6.502, 17.739], [9.216, 9.046, 19.737], [4.113, 10.158, 21.381], [5.531, 8.005, 16.045], [6.656, 3.214, 11.546], [9.187, 10.488, 15.749], [5.03, 2.276, 14.494], [0.644, 6.538, 15.903], [4.213, 3.35, 12.418], [6.18, 2.68, 18.229], [3.196, 5.956, 14.222], [2.603, 2.85, 15.672], [4.335, 3.437, 15.648], [4.837, 3.482, 17.349], [1.044, 3.912, 15.96], [7.654, 3.832, 17.85], [1.956, 5.416, 15.472], [1.271, 7.93, 11.71], [7.616, 10.568, 16.393], [3.636, 9.133, 11.984], [5.966, 0.287, 15.914], [4.438, 10.229, 14.014]]}, "run_times": ["melt and quench of 2 cells with the learned potential PET-MAD, 64 runs (163 atoms): 2,264 to 5,360 s each on 4 vCPUs (AMD EPYC, Intel Xeon).", "r²SCAN relaxation, 128 runs (163 atoms): 98 to 851 s each on 16 vCPUs (AMD EPYC, Intel Xeon).", "HSE06 single point, 4 runs (163 atoms): 408 to 839 s each on 16 vCPUs (AMD EPYC, Intel Xeon)."]}